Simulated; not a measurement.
{"formula": "W2SeS3", "space_group": "P-6m2", "property": "surface energy and band edges", "of": {"face": "(0 0 0 1)", "terminations": ["S, with W at 1.55 Å, S at 3.10 Å, S at 6.22 Å, W at 7.77 Å, S at 9.33 Å and Se at 12.51 Å beneath it as cut", "S, with W at 1.55 Å, S at 3.11 Å and Se at 6.29 Å beneath it as cut"]}, "method": {"name": "r²SCAN+rVV10 on a slab, with HSE06 for the band edges that are marked so", "program": "dft", "known_error": "In our tests on ten faces, ionisation energies were on average 0.4 eV off in HSE06 and 0.8 in r²SCAN, and up to 1.1 and 1.7 too low (MgO), and seven faces' affinities 0.3 and 0.4 eV off on average, and up to 0.9 and 1.2; the surface energy is untested."}, "notes": ["Layers, chains or molecules can stay where they began, with forces under the limit, so the outer atoms' moves are unsure.", "The cut breaks no bond between nearest neighbours.", "The slab's two sides differ, so its energy and stress are their means, and any pair of numbers is in the order of the terminations.", "The slab is bare and stoichiometric. A learned potential (PET-OMat) chose its cut, and r²SCAN+rVV10 relaxed it from the crystal's own positions, with its middle held. A reconstruction may have been missed.", "The remaining notes are on the crystal's structure and ground state.", "With spin–orbit coupling a gap in r²SCAN+rVV10 is usually too narrow, so it needn't be nearer the real one than the gap without."], "caution": "The crystal's structure or ground state is in some doubt; see the notes after the results.", "structure": {"cell": {"a": 3.2, "c": 25.322}, "sites": [["W", "1a", 0, 0, 0], ["W", "1b", 0, 0, 0.5], ["W", "2h", "1/3", "2/3", 0.2457], ["Se", "2h", "1/3", "2/3", 0.4328], ["S", "2g", 0, 0, 0.1844], ["S", "2g", 0, 0, 0.307], ["S", "2h", "1/3", "2/3", 0.0613]], "relaxed_in": "r²SCAN+rVV10", "starting_structure": "a calculated one from the Alexandria database", "slab": {"atoms": 24, "thickness_A": 50.6, "surface_cell": {"a": 3.2, "b": 3.2, "gamma": 120.0}}}, "values": {"mean_surface_energy_J_per_m2": 0.19, "cleavage_energy_meV_per_A2": 24.3, "ionisation_energy_eV": [5.25, 5.24], "electron_affinity_eV": [4.18, 4.18], "ionisation_energy_hse06_eV": [5.42, 5.42], "electron_affinity_hse06_eV": [3.99, 3.99], "mean_tensile_surface_stress_averaged_over_directions_N_per_m": 0.0, "outer_atoms_move_out_from_slab_middle_A": [{"S": 0.0}, {"S": 0.0}]}, "ground_state": {"method": "r²SCAN+rVV10", "program": "dft", "energy_above_hull_meV_per_atom": 10, "magnetic_order": "none"}, "notes_on_the_results": {"notes": ["The values leave out spin–orbit coupling, which takes the crystal's gap from 1.07 to 0.89 eV, and can move both band edges.", "Another cut of this face gives 0.2 J/m², as the mean of its two sides.", "The remaining notes are on the crystal's structure and ground state.", "The crystal's relaxation began in space group P3m1 with 12 atoms in the primitive cell, and ended within 0.03 Å of the higher symmetry of space group P-6m2.", "At its size, the gap in r²SCAN+rVV10 is typically 20 to 40% too narrow, by our tests, and can be under half the real one."]}, "run_times": {"this_property": ["The learned potential PET-OMat, first guess at the structure, which DFT may not use (12 atoms): 8 s on 4 vCPUs (AMD EPYC).", "The learned potential PET-OMat, screening and relaxations of candidate slabs, 2 runs: 3.3 min (at most 200 atoms, 1 face) and 5.1 min (at most 128 atoms, 14 faces) on 16 vCPUs (AMD EPYC).", "r²SCAN+rVV10 single point, 9 runs: from 7 s (12 atoms, 16 k-points, cell with vacuum) to 29 s (24 atoms, 49 k-points, cell with vacuum) on 4 vCPUs (AMD EPYC), summing to 2.6 min.", "r²SCAN+rVV10 relaxation in a fixed cell, 2 runs (12 atoms, 25 k-points, cell with vacuum): 11 s (2 steps) and 13 s (3 steps) on 4 vCPUs (AMD EPYC).", "r²SCAN+rVV10 relaxation in a fixed cell, 2 runs (24 atoms, 25 k-points, cell with vacuum, 2 steps): 9 to 10 s each on 16 vCPUs (AMD EPYC).", "r²SCAN+rVV10 single point with band energies, 2 runs (24 atoms, 49 k-points, bands at 19 k-points, cell with vacuum): 18 to 20 s each on 16 vCPUs (AMD EPYC).", "r²SCAN+rVV10 single point with band energies, 2 runs (12 atoms, bands at 1 k-point): 8 s (49 k-points) and 16 s (162 k-points) on 4 vCPUs (AMD EPYC).", "HSE06 single point with band energies (12 atoms, 162 k-points, bands at 1 k-point): 55 s on 16 vCPUs (AMD EPYC).", "HSE06 single point, 2 runs (12 atoms, 16 k-points, cell with vacuum): 22 to 23 s each on 16 vCPUs (AMD EPYC).", "Together these used 3.2 vCPU-hours.", "These runs were for 2 cuts of its faces together."]}}